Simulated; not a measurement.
{"formula": "CeCuAl3", "space_group": "I4mm", "property": "Bader charges", "method": {"name": "r²SCAN, with Bader's analysis of the density", "program": "our DFT code", "known_error": "In our tests on over 100 crystals, our DFT code's and VASP's mean charges of an element differed by 0.01 e in the median, and by about 0.3 e at most, in perchlorates, where our DFT code's match a calculation with all the electrons."}, "notes": ["Sites are numbered by element in the order of the structure's list, and are given only where an element's atoms differ by 0.05 e or more.", "A Bader charge is not an oxidation state: in a salt it's usually smaller, and in an alloy it also counts how the atoms share the space.", "Our own script averages the atoms' charges, and gives any maximum of the density on a bond between two like atoms of a non-metal or metalloid to those atoms.", "Electrons between the atoms, as in an electride, count as an atom's unless the density has a maximum there.", "The remaining notes are on the crystal's structure and ground state.", "r²SCAN leaves the 4f electron of trivalent Ce at the Fermi level, which can make an insulator a metal. A partly filled 4f shell has several states in r²SCAN, and a calculation can end in one that is up to 0.1 eV per atom above the lowest.", "r²SCAN can give a metal moments that are too large, or that the real one lacks, and can choose the wrong order."], "caution": "The crystal's structure or ground state is in some doubt; see the notes after the results.", "values": {"mean_charges_e": {"Ce": 1.34, "Cu": -2.37, "Al": 0.34}, "charges_of_unlike_sites_e": {"Al1": -0.26, "Al2": 0.65}, "mean_basin_volumes_Å3": {"Ce": 21.9, "Cu": 25.8, "Al": 15.8}}, "structure": {"cell": {"a": 4.228, "c": 10.621}, "sites": [["Ce", "2a", 0, 0, 0], ["Cu", "2a", 0, 0, 0.3655], ["Al", "2a", 0, 0, 0.5907], ["Al", "4b", 0, 0.5, 0.2491]], "relaxed_in": "r²SCAN", "starting_structure": "a calculated one from the Materials Project"}, "ground_state": {"method": "r²SCAN", "program": "our DFT code", "energy_above_hull_meV_per_atom": 0, "magnetic_order": "antiferromagnetic", "kind_of_order_is_decided_in_this_method": false}, "notes_on_the_results": {"notes": ["The remaining notes are on the crystal's structure and ground state.", "The magnetic order is undecided, since the lowest states are too close to rank with confidence."]}, "run_times": {"this_property": ["Our DFT code, r²SCAN single point with Bader charges (10 atoms, 576 k-points, spin-polarised): 5.6 min on 16 vCPUs (Intel Xeon)."]}}